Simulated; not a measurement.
{"formula": "CaBiO(CO3)F", "space_group": "Pcca", "property": "a calculation that gave no result", "of": {"calculation": "the study of a defect", "settings": {"put": "Mn", "on": "Ca", "light": true}}, "method": {"name": "the study of a defect, for the crystal as relaxed in r²SCAN", "program": "VASP 6.6.1"}, "notes": ["The remaining notes are on the crystal's structure and ground state.", "With spin–orbit coupling a gap in r²SCAN is usually too narrow, so it needn't be nearer the real one than the gap without."], "structure": {"cell": {"a": 5.354, "b": 13.591, "c": 5.359}, "sites": [["Ca", "4c", 0, 0.4006, 0.25], ["Bi", "4c", 0, 0.0945, 0.25], ["C", "4c", 0, 0.7439, 0.25], ["O", "4c", 0, 0.8406, 0.25], ["O", "4d", 0.25, 0, 0.0027], ["O", "8f", 0.1482, 0.3007, 0.8973], ["F", "4e", 0.25, 0.5, 0.0125]], "relaxed_in": "r²SCAN", "starting_structure": "a measured one from the Crystallography Open Database"}, "ground_state": {"method": "r²SCAN", "program": "our DFT code", "energy_above_hull_meV_per_atom": 0, "magnetic_order": "none"}, "notes_on_the_results": {"notes": ["It was stopped before it finished.", "The remaining notes are on the crystal's structure and ground state.", "Without spin–orbit coupling, a wide gap in r²SCAN of an oxide of Bi is typically within about 10% of the measured edge of absorption."]}, "run_times": {"this_calculation": ["Our DFT code, r²SCAN single point (32 atoms, 36 k-points): 18 s on 4 vCPUs (AMD EPYC).", "Our DFT code, r²SCAN single point (32 atoms, 100 k-points): 11 s on 16 vCPUs (AMD EPYC).", "Our DFT code, r²SCAN DFPT Γ-point phonons, permittivity and Born charges with their ground state (32 atoms, 36 k-points, further k-points of its own for the field's response): 2.8 min on 16 vCPUs (AMD EPYC).", "Our DFT code, HSE06 single point with band energies (32 atoms, 36 k-points, bands at 1 k-point): 4.5 min on 16 vCPUs (AMD EPYC).", "Our DFT code, r²SCAN single point with band energies (32 atoms, 64 k-points, bands at 4 k-points): 11 s on 16 vCPUs (AMD EPYC).", "pydefect, finite-size charge corrections, 24 runs: 4 to 9 s each on 4 vCPUs, summing to 2.4 min."]}}